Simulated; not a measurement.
{"formula": "Sr2Ag2Ge", "space_group": "C2/c", "property": "relaxed structure and formation energy", "method": {"name": "r²SCAN", "program": "dft", "known_error": "On alloys and other crystals with few anions or none in our tests, it missed measured formation enthalpies by 0.05 eV per atom and volumes by 1.5% on average. Its competing phases and elements may have used any of our builds. Put on one zero, their energies agreed within 0.13 meV per atom in nine of ten, but about one magnetic run in fifty ended in another state."}, "notes": ["A learned potential took the relaxation's first steps, and DFT finished it. No distortion of lower symmetry was looked for, except any that an order of spins or orbitals brings, so the crystal may be unstable against one.", "The hull is built from a list of measured and predicted phases of these elements, in the same method. Most of those were relaxed by a learned potential and then loosely by DFT, which in a few left the potential's cell as it was.", "In our tests the cohesive energies of 22 transition metals missed by 0.4 eV per atom on average, and a compound carries its elements' errors in proportion.", "The states at the Fermi level are averaged over about 0.1 eV.", "The formation energy is relative to fcc Sr (ferromagnetic in r²SCAN, unlike the real metal; the moments lower that metal by about 8 meV per Sr atom), fcc Ag and diamond Ge.", "Our list of phases has no other structure of this formula, so none was compared."], "structure": {"cell": {"a": 10.248, "b": 5.998, "c": 8.678, "beta": 104.78}, "sites": [["Sr", "8f", 0.1522, 0.1344, 0.1531], ["Ag", "8f", 0.1297, 0.374, 0.4944], ["Ge", "4e", 0, 0.67, 0.25]], "relaxed_in": "r²SCAN", "before_relaxation": {"source": "a guess, made by putting other elements into a known structure and scaling its cell", "space_group": "C2/c", "cell": {"a": 10.47, "b": 5.988, "c": 8.669, "beta": 104.92}, "sites": [["Sr", "8f", 0.1508, 0.1428, 0.1504], ["Ag", "8f", 0.135, 0.3664, 0.4944], ["Ge", "4e", 0, 0.6708, 0.25]]}}, "values": {"formation_energy_eV_per_atom": -0.386, "energy_above_hull_meV_per_atom": 75, "cohesive_energy_eV_per_atom": 3.03, "band_gap_eV": 0.0, "states_at_fermi_level_per_eV_per_atom": 0.14, "unenhanced_sommerfeld_coefficient_mJ_per_K2_per_mol_of_atoms": 0.33, "density_g_per_cm3": 5.97, "volume_Å3_per_atom": 25.79, "magnetic_order": "none", "dimensions_of_bonding": 3, "is_polar": false, "nearest_neighbours_Å": {"Ag–Ge": 2.82, "Sr–Ag": 3.19}, "neighbours": {"Sr": "6 Ag at 3.19 to 3.35 Å, 4 Ge at 3.40 to 3.76 Å and 5 Sr at 3.76 to 3.97 Å", "Ag": "2 Ge at 2.82 and 2.87 Å, 2 Ag at 2.86 and 3.08 Å and 6 Sr at 3.19 to 3.35 Å", "Ge": "4 Ag (2 at 2.82 and 2 at 2.87 Å) and 6 Sr (2 at 3.40, 2 at 3.45 and 2 at 3.64 Å) [2 more Sr at 3.76 Å]"}, "lowest_mixture_of_other_formulas": [{"formula": "SrAg2", "space_group": "Imma", "share_of_atoms": 0.6, "formation_energy_eV_per_atom": -0.287, "structure_is_from": "the Materials Project"}, {"formula": "SrGe", "space_group": "Cmcm", "share_of_atoms": 0.4, "formation_energy_eV_per_atom": -0.721, "structure_is_from": "the Materials Project"}], "energy_above_that_mixture_meV_per_atom": 75}, "notes_on_the_results": {"notes": ["No lower state came from starting with parallel spins.", "It has no gap, as the valence and conduction bands overlap, by at least 0.28 eV."]}, "run_times": {"relaxation_and_ground_state": ["The learned potential PET-MAD, first guess at the structure, which DFT may not use (10 atoms): 10 s on 4 vCPUs (Intel Xeon).", "r²SCAN single point, 2 runs (10 atoms): 9 s (144 k-points, light settings) and 15 s (42 k-points, spin-polarised) on 4 vCPUs (AMD EPYC).", "r²SCAN single point, 3 runs (10 atoms): from 11 s (144 k-points, spin-polarised, light settings) to 14 s (405 k-points) on 16 vCPUs, summing to 37 s.", "r²SCAN relaxation (10 atoms, 192 k-points, 5 steps): 13 s on 16 vCPUs (AMD EPYC).", "r²SCAN single point with band energies, 3 runs (10 atoms, 192 k-points): from 10 s (bands at 49 k-points) to 22 s (bands at 252 k-points) on 16 vCPUs (AMD EPYC), summing to 45 s.", "Together these used 28 vCPU-minutes."]}}